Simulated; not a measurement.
{"formula": "BaCaGa4O8", "space_group": "Imm2", "property": "Seebeck coefficient against doping and temperature", "of": {"carriers": "electrons"}, "method": {"name": "Boltzmann equation at a constant relaxation time, on HSE06's bands with spin–orbit coupling, as our own script fitted them to its levels and r²SCAN's", "program": "The DFT code and BoltzTraP2 26.3.1"}, "notes": ["BoltzTraP2 interpolated the bands from 120 k-points that symmetry leaves distinct, and misses further points near the edges by about 2 meV.", "Each mass is that of one parabolic band with as many electrons and the same conductivity or Seebeck coefficient.", "The values without an axis are for grains of all orientations side by side.", "While one sign of carrier conducts, the coefficient depends on how the relaxation time changes with energy, and not on its length. The second set of values has scattering in proportion to the density of states, which in doped crystals missed measurements by more, nearly always falling short, and sometimes had the wrong sign.", "The highest power factor is sought among the dopings of 10¹⁷ to 10²¹ per cm³ that give the coefficient the carriers' own sign, and leave the Fermi level within 0.5 eV of the gap.", "Doping only moves the Fermi level in the static crystal's bands, which is crude at 10²¹ per cm³. Phonon drag and polarons are left out, and whether the crystal can be so doped or so heated isn't calculated.", "The remaining notes are on the crystal's structure and ground state.", "The gap in r²SCAN is typically 20 to 30% too narrow, by our tests."], "caution": "Some of these results are doubtful; see the notes after them.", "structure": {"cell": {"a": 8.235, "b": 9.185, "c": 5.159}, "sites": [["Ba", "2a", 0, 0, 0], ["Ca", "2b", 0, 0.5, 0.4207], ["Ga", "8e", 0.2084, 0.3325, 0.9495], ["O", "4c", 0.1925, 0, 0.5633], ["O", "4d", 0, 0.3262, 0.0786], ["O", "8e", 0.2047, 0.3345, 0.5918]], "relaxed_in": "r²SCAN", "starting_structure": "a measured one from the Crystallography Open Database"}, "values": {"net_doping_per_cm3": [1e+18, 1e+19, 1e+20, 1e+21], "seebeck_coefficient_microvolt_per_K": {"300 K": [-366, -179, -52, null], "600 K": [-456, -262, -99, null], "900 K": [-510, -314, -137, null]}, "seebeck_coefficient_with_scattering_by_density_of_states_microvolt_per_K": {"300 K": [-317, -139, -32, null], "600 K": [-407, -216, -65, null], "900 K": [-459, -265, -96, null]}, "seebeck_coefficient_by_axis_microvolt_per_K": {"a": {"300 K": [-366, -179, -52, null], "600 K": [-456, -262, -99, null], "900 K": [-510, -314, -137, null]}, "b": {"300 K": [-366, -179, -52, null], "600 K": [-456, -262, -99, null], "900 K": [-510, -314, -137, null]}, "c": {"300 K": [-366, -179, -52, null], "600 K": [-456, -262, -99, null], "900 K": [-510, -314, -137, null]}}, "conductivity_over_relaxation_time_1e18_per_ohm_m_s": {"300 K": [0.075, 0.74, 7.0, null], "600 K": [0.073, 0.72, 6.9, null], "900 K": [0.07, 0.7, 6.7, null]}, "conductivity_over_relaxation_time_by_axis_1e18_per_ohm_m_s": {"a": {"300 K": [0.067, 0.67, 6.2, null], "600 K": [0.065, 0.65, 6.1, null], "900 K": [0.063, 0.63, 6.0, null]}, "b": {"300 K": [0.077, 0.77, 7.2, null], "600 K": [0.075, 0.75, 7.1, null], "900 K": [0.073, 0.73, 7.0, null]}, "c": {"300 K": [0.08, 0.79, 7.5, null], "600 K": [0.077, 0.77, 7.3, null], "900 K": [0.075, 0.75, 7.2, null]}}, "fermi_level_above_the_conduction_band_bottom_eV": {"300 K": [-0.04, 0.03, 0.2, null], "600 K": [-0.14, -0.02, 0.19, null], "900 K": [-0.27, -0.08, 0.17, null]}, "conductivity_mass_in_electron_masses": {"300 K": [0.38, 0.38, 0.4, null], "600 K": [0.39, 0.39, 0.41, null], "900 K": [0.4, 0.4, 0.42, null]}, "seebeck_mass_in_electron_masses": {"300 K": [0.37, 0.37, 0.38, null], "600 K": [0.37, 0.38, 0.38, null], "900 K": [0.38, 0.38, 0.39, null]}, "highest_power_factor_over_relaxation_time_1e10_W_per_m_K2_s": {"300 K": 2.5, "600 K": 7.0, "900 K": 13}, "doping_at_that_power_factor_per_cm3": {"300 K": 2e+19, "600 K": 6e+19, "900 K": 1e+20}, "seebeck_coefficient_at_that_power_factor_microvolt_per_K": {"300 K": -129, "600 K": -131, "900 K": -134}, "gap_of_these_bands_eV": 4.92}, "ground_state": {"method": "r²SCAN", "program": "dft", "energy_above_hull_meV_per_atom": 0, "magnetic_order": "none"}, "notes_on_the_results": {"notes": ["The bands are r²SCAN's, corrected by a fit to HSE06's own levels at 40 k-points. Near the edges the fit misses a point that is left out of it by about 3 meV, on average.", "The bands have a gap of 4.92 eV, against a gap of 3.84 eV in r²SCAN with spin–orbit coupling.", "Within 0.3 eV of their bottom, the conduction bands have minima at Γ (one valley).", "A null Seebeck coefficient at one doping is where the Fermi level would lie over 0.5 eV beyond the gap, which wasn't calculated."], "on_the_method": {"known_error": "In our only tests with gaps over 1 eV in r²SCAN, on three oxides and TiCoSb, whose gaps reach 2.2 eV, it fell short of all 14 measured coefficients, typically by a third."}}, "run_times": {"this_property": ["r²SCAN+SOC single point with band energies, 4 runs (14 atoms, 45 k-points): from 13 s (bands at 10 k-points) to 38 s (bands at 70 k-points) on 16 vCPUs (AMD EPYC), summing to 1.8 min.", "Gaussian-process model of a hybrid's correction to the bands, 3 runs: 1 to 2 s each on 4 vCPUs (Intel Xeon), summing to 4 s.", "HSE06+SOC single point with band energies, 2 runs (14 atoms, 24 k-points, light settings): 4.5 min (bands at 12 k-points) and 5.1 min (bands at 18 k-points) on 16 vCPUs (AMD EPYC).", "BoltzTraP2, band interpolation and Boltzmann transport (14 atoms, 24 bands, 120 irreducible k-points): 9 s on 4 vCPUs (Intel Xeon).", "BoltzTraP2, band interpolation and search for valleys (14 atoms, 24 bands, 120 irreducible k-points): 4 s on 4 vCPUs (Intel Xeon).", "Together these used 3.0 vCPU-hours."]}}